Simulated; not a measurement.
{"material": "amorphous ErLaO₃ on Si", "family": "amorphous insulators on silicon, germanium and other cubic channels", "design": {"channel": "Si", "host": "La", "guest": "Er", "share": 0.5, "nitrogen": 0}, "what": "one periodic stack of amorphous ErLaO₃ and Si(001), with two interfaces", "formula": "Er21La21O79Si88", "method": "A stack is periodic, with two abrupt interfaces on Si(001), and has no native oxide, interlayer, hydrogen or fixed charge. The insulator has just enough extra anions to take the electrons of the faces' cut bonds. The insulator was melted and quenched between the faces by the learned potential PET-MAD, with every mass set to 25 u, under restraints that keep the channel whole, its back bonds free of anions, the anions apart and the film unpolarised. Then r²SCAN relaxed it for up to about eight steps at one k-point, with the channel's inner planes held, and lined up the two sides by the potentials at their atoms. The insulator's edges are medians over 6 cells of the glass alone, which PET-MAD quenched and r²SCAN relaxed. They are from PBE0 with 1/ε∞ of exact exchange, in one snapshot of PET-MAD's zero-point and 300 K vibrations. The channel's edges are HSE06's at r²SCAN's lattice, with the valence edge raised as spin–orbit coupling raises r²SCAN's. The code is our DFT code, but for the channel's lattice and spin–orbit shift and the glass's ε∞, which are VASP's.", "check_against_measurements": {"summary": "This method failed its check, against internal photoemission from one group on 12 channels and photoemission from seven groups on silicon. Between channels, a change in the insulator's conduction edge over the channel's valence edge was 0.68 eV off (root mean square), where 0.5 was allowed and predicting no change gives 0.70. A change of insulator was 0.69 eV off for electrons, against 0.64, and 0.87 for holes, against 0.92. Without silica, both were about twice as far off as predicting no change. Against internal photoemission, the conduction edges of insulators other than silica lay 0.5 eV too low on silicon, on average, and 0.5 eV too high on germanium. Barriers for holes were 0.7 eV too high on average, and Al₂O₃'s and HfO₂'s on silicon 0.9 to 2.3 eV too high. Nine of the alloy channels weren't compared, SiGe among them. The channel's gap, which the barrier for electrons subtracts, is unchecked, as are the density, the permittivity and the bonds.", "properties": {}}, "known_limit": "Where our DFT code holds a lanthanide's 4f shell in the core, it uses pslibrary's PAW files with an added f projector. That projector was set by agreement with VASP, so a repeat in VASP isn't wholly independent.", "caveats": ["The potential feels no long-range field, and it sets where the ions near the interface end up, and so the interface's dipole. Melting eight pairs again in r²SCAN moved their mean barriers by up to 0.7 eV, and the standard errors leave that out.", "A stack has a gap if r²SCAN gives it over 0.3 eV at its one k-point. The others are averaged in, and the mean is unsound if they are the majority.", "The learned potential treated Er as Y. DFT has Er with its 4f shell in the core, so the edges leave out any 4f levels.", "By our own rule, a cell is partly crystallised if its cations' strongest Bragg peak is over half a perfect crystal's. Glassy ones have 0.15 to 0.4 of it, and some lie between.", "The hybrid's gaps of these glasses can miss those of real films by about 2 eV either way. Silica's is 9.9 eV against a measured 8.9 (Afanas'ev and Stesmans, 2000)."], "against_photoemission": "This very pair wasn't compared. In the check's AlLaO₃ on Si, the insulator's conduction edge over the channel's valence edge is within 0.1 eV of one group's measured value, and the barrier for holes is 0.36 eV above what follows from that group's gap of the insulator. In the check's LaLuO₃ on Si, the insulator's conduction edge over the channel's valence edge is 0.12 eV below one group's measured value, and the barrier for holes is 0.21 eV above what follows from that group's gap of the insulator. In the check's LaScO₃ on Si, the insulator's conduction edge over the channel's valence edge is 0.18 eV below one group's measured value, and the barrier for holes is within 0.1 eV of what follows from that group's gap of the insulator. This design may miss by another amount.", "this_stack": {"electron_barrier_ev": 0.862, "hole_barrier_ev": 3.293, "r2scan_gap_at_one_k_point_ev": 0.945}, "mean_of_all_stacks": {"electron_barrier_ev": 1.56, "hole_barrier_ev": 2.596, "percent_with_a_gap": 100.0}, "partly_crystallised": false, "strongest_bragg_peak_of_the_cations": 0.263, "mean_atom_of_the_channel_faces": {"bonds_to_insulator_anions": 2.062, "bonds_to_insulator_cations": 0.0, "bonds_along_the_face": 0.0, "share_with_under_four_bonds": 0.0}, "largest_force_left_ev_angstrom": 0.051, "quench_ps": 13.8, "structure_from_learned_potential": {"lattice_angstrom": [[10.88, 0.0, 0.0], [0.0, 10.88, 0.0], [0.0, 0.0, 32.428]], "sites_fractional": [["Si", 0.9837, 0.9896, 0.4164], ["Si", 0.2842, 0.2753, 0.4209], ["Si", 0.9802, 0.4848, 0.4189], ["Si", 0.2864, 0.7725, 0.4227], ["Si", 0.4815, 0.991, 0.4213], ["Si", 0.7674, 0.2658, 0.4183], ["Si", 0.4929, 0.4819, 0.4179], ["Si", 0.7767, 0.7807, 0.4232], ["Si", 0.1306, 0.3768, 0.3806], ["Si", 0.3789, 0.1295, 0.3772], ["Si", 0.13, 0.8708, 0.3802], ["Si", 0.3853, 0.6301, 0.3783], ["Si", 0.6276, 0.3728, 0.3762], ["Si", 0.8761, 0.1287, 0.3751], ["Si", 0.6245, 0.8769, 0.3809], ["Si", 0.8712, 0.6282, 0.3784], ["Si", 0.0058, 0.2541, 0.3358], ["Si", 0.2499, 0.0011, 0.3367], ["Si", 0.0024, 0.7494, 0.3366], ["Si", 0.2514, 0.5054, 0.3372], ["Si", 0.5024, 0.2496, 0.3346], ["Si", 0.7467, 0.0007, 0.3361], ["Si", 0.5063, 0.7531, 0.3358], ["Si", 0.7502, 0.5027, 0.3354], ["Si", 0.125, 0.125, 0.2936], ["Si", 0.375, 0.375, 0.2936], ["Si", 0.125, 0.625, 0.2936], ["Si", 0.375, 0.875, 0.2936], ["Si", 0.625, 0.125, 0.2936], ["Si", 0.875, 0.375, 0.2936], ["Si", 0.625, 0.625, 0.2936], ["Si", 0.875, 0.875, 0.2936], ["Si", 0.0, 0.0, 0.2516], ["Si", 0.25, 0.25, 0.2516], ["Si", 0.0, 0.5, 0.2516], ["Si", 0.25, 0.75, 0.2516], ["Si", 0.5, 0.0, 0.2516], ["Si", 0.75, 0.25, 0.2516], ["Si", 0.5, 0.5, 0.2516], ["Si", 0.75, 0.75, 0.2516], ["Si", 0.125, 0.375, 0.2097], ["Si", 0.375, 0.125, 0.2097], ["Si", 0.125, 0.875, 0.2097], ["Si", 0.375, 0.625, 0.2097], ["Si", 0.625, 0.375, 0.2097], ["Si", 0.875, 0.125, 0.2097], ["Si", 0.625, 0.875, 0.2097], ["Si", 0.875, 0.625, 0.2097], ["Si", 0.0, 0.25, 0.1678], ["Si", 0.25, 0.0, 0.1678], ["Si", 0.0, 0.75, 0.1678], ["Si", 0.25, 0.5, 0.1678], ["Si", 0.5, 0.25, 0.1678], ["Si", 0.75, 0.0, 0.1678], ["Si", 0.5, 0.75, 0.1678], ["Si", 0.75, 0.5, 0.1678], ["Si", 0.125, 0.125, 0.1258], ["Si", 0.375, 0.375, 0.1258], ["Si", 0.125, 0.625, 0.1258], ["Si", 0.375, 0.875, 0.1258], ["Si", 0.625, 0.125, 0.1258], ["Si", 0.875, 0.375, 0.1258], ["Si", 0.625, 0.625, 0.1258], ["Si", 0.875, 0.875, 0.1258], ["Si", 0.0054, 0.9883, 0.084], ["Si", 0.2461, 0.2554, 0.0834], ["Si", 0.0027, 0.4928, 0.0821], ["Si", 0.2538, 0.7451, 0.0809], ["Si", 0.4971, 0.9991, 0.0837], ["Si", 0.7513, 0.2523, 0.0852], ["Si", 0.4978, 0.4999, 0.081], ["Si", 0.7541, 0.7492, 0.0842], ["Si", 0.1279, 0.373, 0.0374], ["Si", 0.3711, 0.1288, 0.0427], ["Si", 0.1241, 0.862, 0.0374], ["Si", 0.374, 0.6205, 0.0344], ["Si", 0.6331, 0.3766, 0.0408], ["Si", 0.8741, 0.1169, 0.0479], ["Si", 0.6237, 0.8693, 0.0435], ["Si", 0.8786, 0.6243, 0.0413], ["Si", 0.0117, 0.213, 0.0047], ["Si", 0.2289, 0.0192, 0.002], ["Si", 0.0158, 0.7132, 0.9927], ["Si", 0.2539, 0.5519, 0.9747], ["Si", 0.5225, 0.2316, 0.0026], ["Si", 0.7313, 0.0172, 0.0065], ["Si", 0.5297, 0.7326, 0.9966], ["Si", 0.7391, 0.5249, 0.998], ["O", 0.2707, 0.71, 0.4676], ["La", 0.1144, 0.6796, 0.5183], ["O", 0.6138, 0.308, 0.6784], ["O", 0.5861, 0.7491, 0.7013], ["O", 0.24, 0.6692, 0.7503], ["O", 0.1519, 0.04, 0.6267], ["O", 0.759, 0.0116, 0.6809], ["O", 0.3699, 0.7137, 0.5632], ["O", 0.9074, 0.6244, 0.5392], ["O", 0.398, 0.9117, 0.7375], ["O", 0.9434, 0.2168, 0.6021], ["O", 0.1586, 0.2295, 0.8905], ["O", 0.4694, 0.2936, 0.8766], ["Er", 0.7899, 0.1722, 0.8327], ["O", 0.4509, 0.9535, 0.8866], ["La", 0.3982, 0.909, 0.817], ["O", 0.9606, 0.2312, 0.6921], ["O", 0.3589, 0.9043, 0.435], ["Er", 0.6365, 0.0842, 0.5194], ["O", 0.8395, 0.0619, 0.5293], ["O", 0.4987, 0.2887, 0.957], ["La", 0.0553, 0.3828, 0.9226], ["O", 0.71, 0.7194, 0.6225], ["O", 0.5069, 0.8049, 0.9533], ["La", 0.4619, 0.484, 0.9059], ["La", 0.0959, 0.3228, 0.7451], ["Er", 0.9206, 0.2135, 0.4959], ["La", 0.9606, 0.9535, 0.9149], ["O", 0.931, 0.2428, 0.9629], ["O", 0.8179, 0.6405, 0.8215], ["O", 0.8671, 0.6398, 0.6895], ["Er", 0.6621, 0.2945, 0.7463], ["Er", 0.1165, 0.8253, 0.6255], ["O", 0.303, 0.8301, 0.6544], ["Er", 0.3838, 0.7144, 0.7026], ["O", 0.8037, 0.484, 0.9542], ["O", 0.7675, 0.4291, 0.6171], ["La", 0.2449, 0.012, 0.702], ["O", 0.0373, 0.8606, 0.6875], ["Er", 0.645, 0.4039, 0.5648], ["O", 0.7827, 0.8245, 0.888], ["La", 0.6153, 0.9307, 0.7341], ["O", 0.2411, 0.5133, 0.5269], ["Er", 0.6312, 0.9287, 0.9158], ["O", 0.9962, 0.5358, 0.8758], ["O", 0.0961, 0.171, 0.5292], ["La", 0.1146, 0.1179, 0.8318], ["Er", 0.3104, 0.8281, 0.9142], ["O", 0.2165, 0.3509, 0.8017], ["La", 0.6741, 0.5622, 0.6715], ["O", 0.5675, 0.4867, 0.7373], ["Er", 0.7919, 0.5431, 0.4875], ["O", 0.8466, 0.8538, 0.7524], ["O", 0.9221, 0.8744, 0.6037], ["La", 0.7571, 0.1983, 0.6359], ["O", 0.1491, 0.9453, 0.8879], ["O", 0.6992, 0.1038, 0.8893], ["O", 0.4185, 0.5011, 0.8301], ["O", 0.1082, 0.5987, 0.9785], ["Er", 0.2966, 0.5486, 0.6011], ["O", 0.9564, 0.7586, 0.949], ["O", 0.5594, 0.5282, 0.4595], ["O", 0.6457, 0.5511, 0.8811], ["La", 0.9172, 0.0563, 0.7359], ["Er", 0.4271, 0.3618, 0.6975], ["O", 0.633, 0.2068, 0.5739], ["Er", 0.0006, 0.0375, 0.5708], ["O", 0.3565, 0.0829, 0.537], ["O", 0.6273, 0.1216, 0.9893], ["O", 0.7456, 0.7341, 0.469], ["O", 0.002, 0.5508, 0.4629], ["O", 0.3927, 0.5388, 0.6637], ["Er", 0.8238, 0.6285, 0.9006], ["O", 0.3159, 0.642, 0.9396], ["O", 0.2538, 0.2464, 0.6914], ["La", 0.9565, 0.4644, 0.5851], ["O", 0.1127, 0.1095, 0.9863], ["Er", 0.4005, 0.2933, 0.8136], ["O", 0.1141, 0.6393, 0.5985], ["O", 0.3829, 0.3858, 0.4324], ["O", 0.2996, 0.981, 0.9604], ["O", 0.8688, 0.3074, 0.8774], ["La", 0.3925, 0.9165, 0.5796], ["Er", 0.9031, 0.4452, 0.8229], ["La", 0.2229, 0.5785, 0.8149], ["O", 0.2497, 0.2185, 0.4652], ["O", 0.714, 0.3749, 0.8052], ["O", 0.9532, 0.2476, 0.7932], ["Er", 0.1077, 0.229, 0.6414], ["O", 0.8735, 0.375, 0.4342], ["Er", 0.7984, 0.8404, 0.819], ["O", 0.1487, 0.8998, 0.5445], ["La", 0.7461, 0.775, 0.5571], ["O", 0.5357, 0.0431, 0.463], ["O", 0.1786, 0.3735, 0.6007], ["La", 0.6081, 0.5752, 0.8061], ["La", 0.7322, 0.2696, 0.9318], ["O", 0.8836, 0.8849, 0.4299], ["O", 0.6275, 0.6199, 0.9828], ["O", 0.4744, 0.2466, 0.7529], ["La", 0.3496, 0.1506, 0.9092], ["O", 0.3289, 0.1091, 0.8312], ["O", 0.1262, 0.0753, 0.7555], ["La", 0.2804, 0.2993, 0.5373], ["O", 0.604, 0.833, 0.8024], ["O", 0.7247, 0.1089, 0.7696], ["Er", 0.83, 0.8294, 0.6616], ["O", 0.8324, 0.3797, 0.5285], ["La", 0.002, 0.6983, 0.7375], ["Er", 0.4388, 0.5945, 0.5141], ["O", 0.7839, 0.9704, 0.9625], ["O", 0.6434, 0.588, 0.5344], ["O", 0.2604, 0.4234, 0.9485], ["O", 0.4443, 0.4405, 0.5626], ["O", 0.0273, 0.5108, 0.7735], ["O", 0.3127, 0.748, 0.8492], ["O", 0.0331, 0.0604, 0.457], ["Er", 0.213, 0.0309, 0.4932], ["O", 0.735, 0.2084, 0.463], ["O", 0.5849, 0.9196, 0.5539], ["O", 0.9137, 0.007, 0.8386]]}, "structure_after_r2scan": {"lattice_angstrom": [[10.88, 0.0, 0.0], [0.0, 10.88, 0.0], [0.0, 0.0, 32.428]], "sites_fractional": [["Si", 0.981, 0.9904, 0.417], ["Si", 0.2823, 0.2762, 0.4212], ["Si", 0.9771, 0.4858, 0.4194], ["Si", 0.2877, 0.7738, 0.4239], ["Si", 0.4801, 0.993, 0.4224], ["Si", 0.7671, 0.2656, 0.4183], ["Si", 0.4918, 0.4806, 0.419], ["Si", 0.7759, 0.7805, 0.4233], ["Si", 0.1288, 0.3779, 0.3814], ["Si", 0.378, 0.1303, 0.3779], ["Si", 0.1296, 0.8712, 0.3816], ["Si", 0.3853, 0.631, 0.3793], ["Si", 0.6259, 0.3723, 0.3767], ["Si", 0.8757, 0.1289, 0.3751], ["Si", 0.6232, 0.8777, 0.3819], ["Si", 0.87, 0.6285, 0.3785], ["Si", 0.0056, 0.2544, 0.3359], ["Si", 0.2499, 0.0006, 0.3371], ["Si", 0.0025, 0.7501, 0.3369], ["Si", 0.2516, 0.5053, 0.3376], ["Si", 0.5015, 0.249, 0.3346], ["Si", 0.7461, 0.0001, 0.3362], ["Si", 0.5064, 0.7532, 0.336], ["Si", 0.7495, 0.5019, 0.3355], ["Si", 0.125, 0.125, 0.2936], ["Si", 0.375, 0.375, 0.2936], ["Si", 0.125, 0.625, 0.2936], ["Si", 0.375, 0.875, 0.2936], ["Si", 0.625, 0.125, 0.2936], ["Si", 0.875, 0.375, 0.2936], ["Si", 0.625, 0.625, 0.2936], ["Si", 0.875, 0.875, 0.2936], ["Si", 0.0, 0.0, 0.2516], ["Si", 0.25, 0.25, 0.2516], ["Si", 0.0, 0.5, 0.2516], ["Si", 0.25, 0.75, 0.2516], ["Si", 0.5, 0.0, 0.2516], ["Si", 0.75, 0.25, 0.2516], ["Si", 0.5, 0.5, 0.2516], ["Si", 0.75, 0.75, 0.2516], ["Si", 0.125, 0.375, 0.2097], ["Si", 0.375, 0.125, 0.2097], ["Si", 0.125, 0.875, 0.2097], ["Si", 0.375, 0.625, 0.2097], ["Si", 0.625, 0.375, 0.2097], ["Si", 0.875, 0.125, 0.2097], ["Si", 0.625, 0.875, 0.2097], ["Si", 0.875, 0.625, 0.2097], ["Si", 0.0, 0.25, 0.1678], ["Si", 0.25, 0.0, 0.1678], ["Si", 0.0, 0.75, 0.1678], ["Si", 0.25, 0.5, 0.1678], ["Si", 0.5, 0.25, 0.1678], ["Si", 0.75, 0.0, 0.1678], ["Si", 0.5, 0.75, 0.1678], ["Si", 0.75, 0.5, 0.1678], ["Si", 0.125, 0.125, 0.1258], ["Si", 0.375, 0.375, 0.1258], ["Si", 0.125, 0.625, 0.1258], ["Si", 0.375, 0.875, 0.1258], ["Si", 0.625, 0.125, 0.1258], ["Si", 0.875, 0.375, 0.1258], ["Si", 0.625, 0.625, 0.1258], ["Si", 0.875, 0.875, 0.1258], ["Si", 0.0034, 0.9902, 0.0842], ["Si", 0.2438, 0.2567, 0.0834], ["Si", 0.0031, 0.4926, 0.0821], ["Si", 0.2522, 0.7461, 0.0806], ["Si", 0.4967, 0.0003, 0.0836], ["Si", 0.7503, 0.2534, 0.0852], ["Si", 0.4964, 0.5024, 0.0809], ["Si", 0.7529, 0.7504, 0.0841], ["Si", 0.1303, 0.3782, 0.0367], ["Si", 0.3699, 0.1306, 0.0428], ["Si", 0.121, 0.8648, 0.0374], ["Si", 0.3742, 0.6251, 0.0336], ["Si", 0.6323, 0.3796, 0.0409], ["Si", 0.8737, 0.1193, 0.0476], ["Si", 0.6243, 0.8723, 0.0431], ["Si", 0.8775, 0.625, 0.0416], ["Si", 0.0118, 0.2178, 0.0054], ["Si", 0.2272, 0.0215, 0.0023], ["Si", 0.0103, 0.7168, 0.9928], ["Si", 0.2521, 0.5599, 0.975], ["Si", 0.5201, 0.2359, 0.003], ["Si", 0.7298, 0.0218, 0.0066], ["Si", 0.5297, 0.7377, 0.9962], ["Si", 0.7377, 0.5279, 0.9975], ["O", 0.2764, 0.7093, 0.4693], ["La", 0.1126, 0.6806, 0.5179], ["O", 0.5986, 0.299, 0.6787], ["O", 0.5671, 0.7494, 0.7016], ["O", 0.2333, 0.6719, 0.7484], ["O", 0.1402, 0.0477, 0.6268], ["O", 0.755, 0.011, 0.6796], ["O", 0.3703, 0.711, 0.5628], ["O", 0.9034, 0.6248, 0.5387], ["O", 0.3906, 0.9175, 0.7361], ["O", 0.9386, 0.2211, 0.603], ["O", 0.1515, 0.2398, 0.8909], ["O", 0.4571, 0.3018, 0.8765], ["Er", 0.781, 0.1782, 0.8318], ["O", 0.4469, 0.9588, 0.8866], ["La", 0.3931, 0.9194, 0.8171], ["O", 0.9626, 0.236, 0.6922], ["O", 0.3578, 0.9061, 0.4365], ["Er", 0.6392, 0.0891, 0.5185], ["O", 0.8375, 0.0683, 0.5303], ["O", 0.4972, 0.292, 0.9568], ["La", 0.0498, 0.3945, 0.9239], ["O", 0.7059, 0.7323, 0.622], ["O", 0.508, 0.8112, 0.9528], ["La", 0.4581, 0.4889, 0.9071], ["La", 0.0898, 0.3301, 0.7447], ["Er", 0.9163, 0.2143, 0.4954], ["La", 0.9574, 0.9549, 0.9151], ["O", 0.9315, 0.2493, 0.9631], ["O", 0.8115, 0.6479, 0.822], ["O", 0.8524, 0.651, 0.6894], ["Er", 0.649, 0.3018, 0.7463], ["Er", 0.1141, 0.8322, 0.6224], ["O", 0.2975, 0.8394, 0.6521], ["Er", 0.3703, 0.7223, 0.7004], ["O", 0.8011, 0.4883, 0.953], ["O", 0.7556, 0.4305, 0.616], ["La", 0.2363, 0.0187, 0.7012], ["O", 0.0324, 0.8559, 0.6841], ["Er", 0.642, 0.4062, 0.5629], ["O", 0.7729, 0.8291, 0.8878], ["La", 0.6108, 0.9287, 0.7329], ["O", 0.2387, 0.5152, 0.5279], ["Er", 0.6277, 0.9359, 0.9157], ["O", 0.9824, 0.5411, 0.876], ["O", 0.0903, 0.174, 0.5294], ["La", 0.104, 0.1294, 0.8325], ["Er", 0.3088, 0.8353, 0.9136], ["O", 0.2062, 0.3575, 0.8025], ["La", 0.6608, 0.5746, 0.6695], ["O", 0.5693, 0.4903, 0.7348], ["Er", 0.7898, 0.5445, 0.4874], ["O", 0.8433, 0.8622, 0.7546], ["O", 0.9207, 0.8798, 0.6017], ["La", 0.7456, 0.2011, 0.6341], ["O", 0.1452, 0.9519, 0.8886], ["O", 0.6901, 0.1093, 0.8875], ["O", 0.4106, 0.5071, 0.8287], ["O", 0.1057, 0.6062, 0.9775], ["Er", 0.2925, 0.5501, 0.5997], ["O", 0.9462, 0.7602, 0.9493], ["O", 0.5588, 0.5239, 0.4613], ["O", 0.6406, 0.5564, 0.8801], ["La", 0.9068, 0.0665, 0.737], ["Er", 0.4216, 0.3691, 0.6971], ["O", 0.6287, 0.2108, 0.5723], ["Er", 0.9967, 0.0456, 0.5713], ["O", 0.3446, 0.0877, 0.5379], ["O", 0.6248, 0.1261, 0.9902], ["O", 0.7444, 0.7324, 0.4694], ["O", 0.9974, 0.552, 0.4638], ["O", 0.3875, 0.5454, 0.663], ["Er", 0.8145, 0.6335, 0.8999], ["O", 0.3137, 0.6521, 0.9396], ["O", 0.2493, 0.2544, 0.6906], ["La", 0.9504, 0.4648, 0.5842], ["O", 0.1134, 0.1147, 0.9868], ["Er", 0.3877, 0.3013, 0.8147], ["O", 0.115, 0.6447, 0.598], ["O", 0.3809, 0.3859, 0.4342], ["O", 0.2955, 0.9822, 0.9601], ["O", 0.8621, 0.3093, 0.8755], ["La", 0.3909, 0.916, 0.5766], ["Er", 0.895, 0.4508, 0.823], ["La", 0.2173, 0.5871, 0.814], ["O", 0.2464, 0.2176, 0.4655], ["O", 0.7101, 0.3824, 0.8038], ["O", 0.9438, 0.2538, 0.7923], ["Er", 0.102, 0.2344, 0.6415], ["O", 0.8708, 0.3761, 0.4354], ["Er", 0.7891, 0.8461, 0.8198], ["O", 0.1434, 0.9042, 0.5457], ["La", 0.743, 0.7777, 0.5552], ["O", 0.5337, 0.0452, 0.4644], ["O", 0.1729, 0.3777, 0.601], ["La", 0.6022, 0.5792, 0.8052], ["La", 0.7316, 0.2694, 0.9317], ["O", 0.8822, 0.8851, 0.4314], ["O", 0.6273, 0.6242, 0.9822], ["O", 0.4625, 0.2663, 0.7545], ["La", 0.3407, 0.1574, 0.91], ["O", 0.3194, 0.1178, 0.8313], ["O", 0.117, 0.0789, 0.7553], ["La", 0.2771, 0.3005, 0.537], ["O", 0.5997, 0.8392, 0.8017], ["O", 0.7116, 0.1183, 0.7691], ["Er", 0.8328, 0.8363, 0.6587], ["O", 0.8273, 0.3805, 0.5284], ["La", 0.9901, 0.704, 0.7372], ["Er", 0.4358, 0.5923, 0.514], ["O", 0.7793, 0.9819, 0.9609], ["O", 0.6409, 0.5902, 0.5346], ["O", 0.2579, 0.4326, 0.9477], ["O", 0.4424, 0.4422, 0.5617], ["O", 0.0166, 0.5181, 0.7736], ["O", 0.3035, 0.759, 0.8483], ["O", 0.0258, 0.0627, 0.4584], ["Er", 0.2026, 0.0371, 0.494], ["O", 0.7355, 0.206, 0.4632], ["O", 0.5862, 0.927, 0.5524], ["O", 0.9032, 0.0152, 0.8372]]}, "definitions": "The barrier for holes is the channel's valence edge less the insulator's, and that for electrons is the insulator's conduction edge less the channel's. By our own rule, the glass's valence edge passes over one filled level for every 20 anions, which in oxides usually puts it 0.2 to 0.7 eV under the highest, and with nitrogen can put it further. Its conduction edge passes over up to as many empty levels that are spread over fewer than ten atoms.", "run_times": ["r²SCAN and HSE06 on the channel's crystal in our DFT code (8 atoms): 26 s on 16 vCPUs (Intel Xeon).", "melt, quench and vibrations of the glass with PET-MAD, 6 runs (95 atoms): 1,149 to 1,726 s each on 4 vCPUs (AMD EPYC).", "r²SCAN relaxation of the glass in our DFT code, 6 runs (95 atoms): 202 to 546 s each on 16 vCPUs (AMD EPYC, Intel Xeon).", "levels of the glass in our DFT code, once with HSE06 and twice with dielectric-dependent PBE0, 6 runs (95 atoms): 272 to 396 s each on 16 vCPUs (AMD EPYC).", "melt and quench of the insulator on the channel with PET-MAD, 10 runs (209 atoms): 539 to 1,199 s each on 16 vCPUs (AMD EPYC, Intel Xeon).", "r²SCAN relaxation of the stack in our DFT code, 10 runs (209 atoms): 156 to 407 s each on 16 vCPUs (AMD EPYC, Intel Xeon)."]}